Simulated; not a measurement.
{"formula": "C10H14CuIS2", "space_group": "C2/m", "property": "spin–orbit splittings at the band edges", "method": {"name": "r²SCAN with spin–orbit coupling", "program": "dft", "known_error": "In our tests on 11 semiconductors with no atom heavier than tellurium, r²SCAN's split-off energies were typically 5% under the measured ones (in Carrier and Wei, arXiv:cond-mat/0403409), while its gaps are usually too narrow, and its spin splittings have had only one test against measurement (Sakano et al., arXiv:1205.3005)."}, "notes": ["The bands, and so the gap, were made self-consistent with spin–orbit coupling, with no atom moved.", "The crystal has an inversion, which with time reversal keeps every level twofold, so no band's spins are split.", "Coordinates of k are in the reciprocal axes of the conventional cell.", "The remaining notes are on the crystal's structure and ground state.", "r²SCAN binds monovalent Cu in halides too weakly against divalent Cu and the metal, by 0.3 to 0.5 eV for each Cu atom in our tests against measurement. So it makes the real CuCl, CuBr and CuI unstable, and halides with less Cu too stable.", "r²SCAN+rVV10 puts Cu's and Ag's filled d levels too high, so such a compound's gap is typically 0.6 to 1.1 eV too narrow, and can close."], "values": {"r²SCAN_gap_without_the_coupling_eV": 2.17, "r²SCAN_gap_with_the_coupling_eV": 2.13, "valence_top_at": "near k = (0.33, 1, −0.5)", "conduction_bottom_at": "zone-boundary point k = (0, 1, 0)", "valence_spin_splitting_meV": 0, "valence_spin_splitting_coefficient_α_eV_Å": 0, "conduction_spin_splitting_meV": 0, "conduction_spin_splitting_coefficient_α_eV_Å": 0}, "structure": {"cell": {"a": 8.584, "b": 21.054, "c": 7.306, "beta": 107.28}, "sites": [["Cu", "4g", 0, 0.0632, 0], ["C", "8j", 0.1523, 0.2532, 0.811], ["C", "8j", 0.1682, 0.3687, 0.3705], ["C", "8j", 0.1731, 0.1955, 0.9089], ["C", "8j", 0.2289, 0.3077, 0.9015], ["C", "8j", 0.2392, 0.0877, 0.724], ["H", "8j", 0.0742, 0.3963, 0.4075], ["H", "8j", 0.0767, 0.255, 0.663], ["H", "8j", 0.1085, 0.3307, 0.2734], ["H", "8j", 0.182, 0.4346, 0.1463], ["H", "8j", 0.1773, 0.0502, 0.6256], ["H", "8j", 0.213, 0.3528, 0.826], ["H", "8j", 0.2489, 0.3477, 0.501], ["S", "8j", 0.0717, 0.1271, 0.7863], ["I", "4i", 0.2539, 0, 0.2163]], "relaxed_in": "r²SCAN+rVV10", "starting_structure": "a measured one from the Crystallography Open Database"}, "ground_state": {"method": "r²SCAN+rVV10", "program": "dft", "energy_above_hull_meV_per_atom": 94, "magnetic_order": "none"}, "notes_on_the_results": {"notes": ["Without the coupling, neither edge is a threefold level that lies clear of the other bands, so no split-off energy is given.", "The remaining notes are on the crystal's structure and ground state.", "Its volume ends 8% smaller than in the measured structure from which it began. The calculation leaves out thermal and zero-point expansion."]}, "run_times": {"this_property": ["r²SCAN single point, 2 runs (56 atoms): 9 s (20 k-points) and 18 s (75 k-points) on 16 vCPUs (AMD EPYC).", "r²SCAN single point with band energies, 2 runs (56 atoms, 20 k-points): 14 s (bands at 27 k-points) and 22 s (bands at 59 k-points) on 16 vCPUs (AMD EPYC).", "r²SCAN+SOC single point with band energies (56 atoms, 20 k-points, with a search for the band edges over many further k-points): 29 s on 16 vCPUs (AMD EPYC).", "Together these used 25 vCPU-minutes."]}}